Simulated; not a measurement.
{"formula": "InSnSe3", "space_group": "P-31m", "property": "band gap", "method": {"name": "HSE06, without phonons or spin–orbit coupling, but for the values that name the coupling", "program": "dft", "known_error": "In our tests on 27 semiconductors to which it gave under 1 eV, HSE06 missed the measured gap by 0.2 eV on average."}, "notes": ["The change that spin–orbit coupling makes to the gap is from HSE06 made self-consistent with it."], "structure": {"cell": {"a": 6.791, "c": 6.957}, "sites": [["In", "2c", "1/3", "2/3", 0], ["Sn", "2e", 0, 0, 0.1935], ["Se", "6k", 0.3691, 0, 0.2595]], "relaxed_in": "r²SCAN+rVV10", "starting_structure": "a calculated one from the Alexandria database"}, "values": {"band_gap_eV": 0.72, "gap_type": "indirect", "valence_top_at": "M", "conduction_bottom_at": "Γ", "least_direct_gap_eV": 1.29, "least_direct_gap_at": "Γ", "band_gap_with_spin_orbit_eV": 0.71, "least_direct_gap_with_spin_orbit_eV": 1.17}, "ground_state": {"method": "r²SCAN+rVV10", "program": "dft", "energy_above_hull_meV_per_atom": 84, "band_gap_eV": 0.39, "band_gap_with_spin_orbit_eV": 0.39, "magnetic_order": "none"}, "run_times": {"this_property": ["HSE06 single point (10 atoms, 4×4×4 k-mesh): 12 s on 16 vCPUs (AMD EPYC).", "HSE06 single point with band energies (10 atoms, 3×3×3 k-mesh, bands at 1 k-point): 6 s on 16 vCPUs (AMD EPYC).", "HSE06+SOC single point with band energies (10 atoms, 3×3×3 k-mesh, bands at 1 k-point): 88 s on 32 vCPUs (Intel Xeon).", "Together these used 52 vCPU-minutes."]}}